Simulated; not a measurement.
{"formula": "Sm3CuSiS7", "space_group": "P6_3", "property": "elastic stiffness", "method": {"name": "r²SCAN, from the stresses under strains of about 1% with the atoms relaxed, at 0 K", "program": "our DFT code", "known_error": "In our tests of r²SCAN on semiconductors and insulators without moments, the bulk modulus was typically 6% from the measured one (167 crystals), and the shear modulus 4%, mostly too high (57)."}, "notes": ["The constants are the independent ones, in Voigt's notation, with x along a and y in the plane of a and b.", "The first three moduli are a polycrystal's, as Hill's means of Reuss's and Voigt's bounds, and they give the sound speeds and the Debye temperature. The hydrostatic bulk modulus is a single crystal's, in the limit of zero pressure. The minimum conductivity is Cahill's estimate of what vibrations alone would carry in the same solid fully disordered, at high temperature, and isn't the crystal's.", "An elastically stable crystal can still have unstable vibrations.", "With 4f held in the core, any softening from those electrons' order or their response to a strain is left out. In our tests on 19 such crystals of trivalent lanthanides, eight of them elements, the bulk modulus was typically 4% from the measured one.", "The remaining notes are on the crystal's structure and ground state.", "Sm is calculated as trivalent, with its 4f electrons held in the core, so their moment and levels are left out. Its PAW file is pslibrary's, regenerated with an added f projector that was set by agreement with VASP.", "Sm's empty 4f level may really lie below the conduction band, and narrow the gap.", "r²SCAN puts Cu's and Ag's filled d levels too high, so such a compound's gap is typically 0.6 to 1.1 eV too narrow, and can close."], "structure": {"cell": {"a": 10.063, "c": 5.738}, "sites": [["Sm", "6c", 0.1257, 0.357, 0], ["Cu", "2a", 0, 0, 0.47], ["Si", "2b", "1/3", "2/3", 0.5881], ["S", "2b", "1/3", "2/3", 0.2222], ["S", "6c", 0.0892, 0.253, 0.4813], ["S", "6c", 0.1106, 0.5866, 0.7327]], "relaxed_in": "r²SCAN", "starting_structure": "a calculated one from the Materials Project"}, "values": {"bulk_modulus_GPa": 74.0, "shear_modulus_GPa": 39.2, "young_modulus_GPa": 100, "poisson_ratio": 0.27, "elastically_stable": true, "elastic_constants_GPa": {"C11": 132, "C12": 42.6, "C13": 52.4, "C33": 109, "C44": 39.4}, "density_g_per_cm3": 5.06, "hydrostatic_bulk_modulus_GPa": 73.9, "bulk_modulus_bounds_GPa": [73.9, 74.1], "shear_modulus_bounds_GPa": [38.8, 39.6], "universal_anisotropy_index": 0.11, "bulk_over_shear_modulus": 1.89, "young_moduli_along_x_y_z_GPa": [104, 104, 77.2], "linear_compressibilities_along_x_y_z_per_TPa": [4.19, 4.19, 5.16], "longitudinal_sound_speed_km_per_s": 4.99, "transverse_sound_speed_km_per_s": 2.78, "mean_sound_speed_km_per_s": 3.1, "debye_temperature_K": 335, "minimum_lattice_thermal_conductivity_W_per_m_K": 0.77}, "measured": ["Measured: density 5.143 g/cm³ (hexagonal, calculated from X-ray cell)."], "ground_state": {"method": "r²SCAN", "program": "our DFT code", "energy_above_hull_meV_per_atom": 0, "magnetic_order_without_4f_moments": "none"}, "run_times": {"this_property": ["Our DFT code, r²SCAN relaxation in a fixed cell for the elastic constants, 5 runs (24 atoms, 45 k-points): from 26 s (3 steps) to 64 s (4 steps) on 16 vCPUs (AMD EPYC), summing to 3.7 min."]}}